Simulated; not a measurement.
{"formula": "MgSeO4", "space_group": "Cmcm", "property": "point defect", "of": {"defect": "Cl on O's site", "site": ["O", "8f", 0, 0.2444, 0.0406]}, "method": {"name": "r²SCAN supercell at one k-point, searched from several starting structures in PBEsol, relaxed in VASP, given its energies by single points in our DFT code, corrected for its size, and set against HSE06's band edges", "program": "VASP 6.6.1 for the supercells' structures, with our DFT code for their energies, our DFT code for the band edges and the permittivity, and pydefect 0.10.1 for the correction", "known_error": "Twenty donors' levels were 0.15 eV from measured ones on average, but the seven deeper than 0.1 eV were 0.4 off and the worst 1.4; formation energies were 0.5 eV off for Schottky and Frenkel pairs, nearly all in halides, and a like calculation of neutral oxygen vacancies was 0.8 eV off. All those tests but the oxygen vacancies' had VASP's energies for the supercells, and not our DFT code's. The cells weren't relaxed again in our DFT code, which would usually change the energies only slightly. A capture's relaxation and emission peak are more sensitive to that."}, "notes": ["Charges from +1 to −1 were calculated, in a supercell of 96 atoms whose images lie 10.9 Å apart. There, at one mean-value k-point, away from Γ, VASP relaxed twelve defect structures with PBEsol, and then, with r²SCAN, the best at each charge that the defect held. A relaxation stops, often at its first step in the second functional, once it is predicted to gain under 4 meV more in the first or 8 meV in the second, and that gain is counted. One that runs out of steps may have up to 50 meV left. The size correction (after Kumagai and Oba) uses a static permittivity of 5.5 to 9.4 by axis. Of two sites it is on the one that is lowest at a charge of +1, by 0.09 eV in PBEsol. Its other charges were started only there, and on another site its levels may differ.", "The remaining notes are on the crystal's structure and ground state.", "The gap in r²SCAN is typically 20 to 30% too narrow, by our tests."], "caution": "Some of these results are doubtful; see the notes after them.", "values": {"host_band_gap_eV": 5.34, "stable_charges": [1, 0, -1], "transition_levels": [{"charges": "+1/0", "above_valence_band_eV": 2.71, "below_conduction_band_eV": 2.63}, {"charges": "0/-1", "above_valence_band_eV": 3.12, "below_conduction_band_eV": 2.22}], "formation_energy_with_fermi_level_at_valence_band_top_eV": {"+1": 0.76, "0": 3.47, "-1": 6.6}, "formation_energy_with_fermi_level_in_mid_gap_eV": 3.43, "growth_for_these_energies": {"chemical_potentials_from_elements_at_0_K_eV": {"Cl": -1.2, "O": -0.45}, "in_equilibrium_with": ["Cl₂ gas at 1000 K and 1 bar", "solid MgSeO₃ (structure by analogy)"]}, "unpaired_electrons": {"+1": 0, "0": 1, "-1": 0}, "capture_of_a_carrier": {"charge_before": 0, "captures": "hole", "zero_phonon_line_eV": 2.71, "relaxation_energy_eV": null, "mean_phonon_energy_meV": null, "huang_rhys_factor": null, "classical_barrier_to_nonradiative_capture_eV": null, "emission_peak_if_radiative_eV": null, "emission_width_at_300_K_eV": null}}, "structure": {"cell": {"a": 5.441, "b": 8.197, "c": 6.504}, "sites": [["Mg", "4a", 0, 0, 0], ["Se", "4c", 0, 0.3517, 0.25], ["O", "8f", 0, 0.2444, 0.0406], ["O", "8g", 0.2472, 0.4717, 0.25]], "relaxed_in": "r²SCAN", "starting_structure": "a calculated one from the Materials Project"}, "ground_state": {"method": "r²SCAN", "program": "our DFT code", "energy_above_hull_meV_per_atom": 0, "magnetic_order": "none"}, "notes_on_the_results": {"notes": ["Aligned by the mean electrostatic potential, HSE06's valence-band top lies 0.88 eV below r²SCAN's, and its conduction-band bottom 0.48 eV above r²SCAN's, whose gap is 3.99 eV with the supercell's settings. Unless it is said below, a deep level stays put while those edges move, so its depth changes by that edge's shift.", "The formation energies and levels are from single points in our DFT code with r²SCAN, at the same k-point, on the structures that VASP relaxed: the perfect cell's and the defect's at charges of +1, 0 and −1. The elements' energies are our DFT code's too, as the chemical potentials are. The structures, the spins, the orbitals that decide which states count and the relaxation that follows a capture are VASP's. So are r²SCAN's own gap and band edges above, and the energy by which the perfect crystal traps a carrier, which therefore compares only roughly with the energies here.", "At a charge of +1, it has 1 Se at 2.11 Å and 1 Mg at 2.47 Å, where O had 1 Se at 1.62 Å and 1 Mg at 2.02 Å, and lies 0.4 Å off the site. At a charge of 0, with one unpaired electron and 80% of the atoms' spin on one Cl, one O and one Se, it has 1 Mg at 2.44 Å, 1 Se at 2.46 Å and 7 O at 2.79 to 2.95 Å, where O had 1 Se at 1.62 Å, 1 Mg at 2.02 Å and 4 O at 2.77 to 2.93 Å, and lies 0.9 Å off the site. At a charge of −1, it has 1 Mg at 2.41 Å, 7 O at 2.77 to 2.86 Å and 1 Se at 2.78 Å, where O had 1 Se at 1.62 Å, 1 Mg at 2.02 Å and 4 O at 2.77 to 2.93 Å, and lies 1.2 Å off the site.", "By these energies the crystal can't form from O₂ at 1000 K and 1 bar (−1.10 eV for O), so the growth that needs the least of that gas is taken, whether or not it is the best.", "At a charge of 0 the defect can capture a hole from the valence-band top, which frees 2.71 eV. The energy that the atoms then give to phonons is uncertain, since before they move the captured carrier may lie partly in a band, so it isn't given, and nor is what follows from it. Any error in HSE06's gap passes into these energies. The hole is taken from its band's edge, though by this method it first traps itself in this crystal, by 0.73 eV, which would lower the zero-phonon line by as much.", "The supercell's shape and volume were held, and the strain around this Cl reaches its images, so the formation energies may be too high or too low.", "Only the nearest neighbours are listed, so longer bonds may be left out. HSE06 often makes so wide a gap too narrow, by a few tenths of an eV or, in the widest, by over 2 eV, so levels may lie further from one edge or both than is given, and one just inside the true gap may be missed. The edges' error also passes into the formation energies of charged states, and of those with a shallow or localised carrier."]}, "run_times": {"this_property": ["Our DFT code, r²SCAN single point, 5 runs: from 7 s (12 atoms, 60 k-points) to 3.5 min (96 atoms, 1 k-point, spin-polarised) on 4 vCPUs, summing to 7.7 min.", "Our DFT code, HSE06 single point with band energies (12 atoms, 45 k-points, bands at 2 k-points): 25 s on 16 vCPUs (AMD EPYC).", "Our DFT code, r²SCAN single point with band energies (12 atoms, 180 k-points, bands at 4 k-points): 11 s on 4 vCPUs (AMD EPYC).", "Our DFT code, r²SCAN DFPT Γ-point phonons, permittivity and Born charges with their ground state (12 atoms, 60 k-points, further k-points of its own for the field's response): 22 s on 16 vCPUs (AMD EPYC).", "pydefect, finite-size charge corrections, 13 runs: 2 to 4 s each on 4 vCPUs (AMD EPYC), summing to 35 s.", "Its runs, timed or not, include those on the perfect crystal, and any on an element, but not those behind its hull of competing phases."]}}